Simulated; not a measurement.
{"formula": "ThPt2Ge2", "space_group": "P4/nmm", "property": "phonon spectrum", "method": {"name": "harmonic phonons by finite displacements in r²SCAN", "program": "Our DFT code for the forces and phonopy 4.13 for the interpolation, with our own scripts for the force constants and sums", "known_error": "In our tests of r²SCAN, 11 of 136 crystals with a measured structure had an imaginary mode, and in 7 crystals whose lowest mode was at 20i to 73i cm⁻¹, VASP's lay within 9 cm⁻¹ of it."}, "notes": ["The force constants are from frozen waves at 7 distinct wavevectors, on a superlattice that is at least 12 Å across.", "The electrons are smeared by 0.15 eV, which weakens any anomaly that comes from the Fermi surface.", "The zone's boundary is listed only where a wave doubles the cell.", "In a metal an imaginary mode can depend on the functional: in our test on a compound without moments, one of about 70i cm⁻¹ in r²SCAN was a real 75 in PBEsol.", "The k-points can move a metal's low modes far: in our tests a denser mesh raised one by half in one metal, and made a large imaginary one real in another.", "The dispersion's lines are in the reciprocal axes of the conventional cell, and run from Γ up to the wave that doubles the primitive cell. A point with * is interpolated, which is least sure for the lowest branches, and can make a real mode imaginary.", "A negative frequency is an imaginary one.", "The vibrations are calculated without spin–orbit coupling, which can shift them with such heavy atoms."], "caution": "Some of these results are doubtful; see the notes after them.", "values": {"has_imaginary_modes": true, "most_imaginary_frequency_cm-1": -50, "most_imaginary_at": "X", "highest_frequency_cm-1": 247, "optical_frequencies_at_gamma_cm-1": [-7, -7, 59, 59, 63, 75, 75, 81, 81, 86, 88, 88, 93, 109, 114, 170, 174, 174, 194, 194, 208, 208, 210, 238, 238, 238, 246], "frequencies_at_zone_boundary_cm-1": {"X": [-50, -50, 32, 32, 60, 60, 64, 64, 77, 77, 82, 82, 82, 82, 95, 95, 117, 117, 183, 183, 187, 187, 199, 199, 222, 222, 222, 222, 240, 240], "R": [-49, -49, 32, 32, 59, 59, 66, 66, 77, 77, 80, 80, 81, 81, 96, 96, 116, 116, 183, 183, 186, 186, 199, 199, 222, 222, 223, 223, 240, 240], "Z": [-14, -14, 36, 36, 43, 43, 56, 62, 71, 80, 80, 82, 82, 84, 84, 92, 100, 122, 169, 173, 173, 193, 193, 208, 208, 214, 238, 238, 240, 247], "M": [46, 46, 62, 62, 66, 66, 69, 69, 79, 79, 86, 86, 87, 87, 115, 115, 131, 131, 176, 176, 183, 183, 193, 193, 211, 211, 234, 234, 247, 247], "A": [48, 48, 66, 66, 66, 66, 71, 71, 77, 77, 81, 81, 88, 88, 114, 114, 132, 132, 176, 176, 184, 184, 193, 193, 212, 212, 235, 235, 246, 246]}, "dispersion_cm-1": {"(ζ, 0, 0)": {"ζ = 0": [-7, -7, 0, 0, 0, 59, 59, 63, 75, 75, 81, 81, 86, 88, 88, 93, 109, 114, 170, 174, 174, 194, 194, 208, 208, 210, 238, 238, 238, 246], "ζ = 1/4*": [-33, -17, 21, 43, 50, 52, 61, 72, 76, 76, 79, 84, 85, 87, 88, 95, 107, 119, 176, 177, 177, 190, 193, 209, 213, 215, 230, 232, 239, 244], "ζ = 11/24*": [-50, -48, 30, 34, 57, 63, 63, 64, 76, 77, 82, 82, 82, 82, 95, 95, 116, 118, 182, 184, 185, 189, 195, 202, 220, 222, 223, 223, 240, 241], "ζ = 1/2": [-50, -50, 32, 32, 60, 60, 64, 64, 77, 77, 82, 82, 82, 82, 95, 95, 117, 117, 183, 183, 187, 187, 199, 199, 222, 222, 222, 222, 240, 240]}, "(ζ, ζ, 0)": {"ζ = 0": [-7, -7, 0, 0, 0, 59, 59, 63, 75, 75, 81, 81, 86, 88, 88, 93, 109, 114, 170, 174, 174, 194, 194, 208, 208, 210, 238, 238, 238, 246], "ζ = 5/24*": [-39, 25, 36, 41, 60, 62, 68, 73, 75, 78, 85, 86, 86, 89, 92, 100, 103, 122, 173, 176, 180, 189, 194, 208, 210, 221, 225, 233, 242, 243], "ζ = 1/4*": [-36, 25, 38, 48, 64, 65, 69, 73, 78, 80, 84, 84, 86, 91, 93, 103, 105, 124, 173, 177, 183, 188, 194, 208, 210, 215, 229, 233, 243, 243], "ζ = 1/2": [46, 46, 62, 62, 66, 66, 69, 69, 79, 79, 86, 86, 87, 87, 115, 115, 131, 131, 176, 176, 183, 183, 193, 193, 211, 211, 234, 234, 247, 247]}, "(0, 0, ζ)": {"ζ = 0": [-7, -7, 0, 0, 0, 59, 59, 63, 75, 75, 81, 81, 86, 88, 88, 93, 109, 114, 170, 174, 174, 194, 194, 208, 208, 210, 238, 238, 238, 246], "ζ = 1/4*": [-14, -14, 23, 23, 34, 53, 53, 62, 78, 78, 80, 80, 81, 87, 87, 96, 100, 120, 169, 174, 174, 194, 194, 208, 208, 212, 238, 238, 239, 246], "ζ = 3/8*": [-14, -14, 31, 31, 47, 47, 48, 62, 75, 80, 80, 81, 81, 85, 85, 93, 99, 121, 169, 173, 173, 193, 193, 208, 208, 213, 239, 239, 240, 246], "ζ = 1/2": [-14, -14, 36, 36, 43, 43, 56, 62, 71, 80, 80, 82, 82, 84, 84, 92, 100, 122, 169, 173, 173, 193, 193, 208, 208, 214, 238, 238, 240, 247]}}, "density_of_states": {"bin_width_cm-1": 20, "percent_of_modes": [1, 5, 7, 17, 18, 6, 3, 0, 5, 12, 8, 8, 6], "percent_imaginary": 3.9}, "mean_frequency_cm-1": null, "zero_point_energy_meV_per_atom": null, "vibrational_entropy_J_per_K_mol_atoms": null, "isochoric_heat_capacity_J_per_K_mol_atoms": null}, "structure": {"origin_choice": 2, "cell": {"a": 4.38, "c": 9.932}, "sites": [["Th", "2c", 0.25, 0.25, 0.2457], ["Pt", "2a", 0.75, 0.25, 0], ["Pt", "2c", 0.25, 0.25, 0.6213], ["Ge", "2b", 0.75, 0.25, 0.5], ["Ge", "2c", 0.25, 0.25, 0.8684]], "relaxed_in": "r²SCAN", "starting_structure": "a calculated one from the Materials Project"}, "ground_state": {"method": "r²SCAN", "program": "our DFT code", "energy_above_hull_meV_per_atom": 0, "magnetic_order": "none"}, "notes_on_the_results": {"notes": ["The imaginary modes weren't calculated again with more k-points, although too few can make one where the bands are steep.", "There are imaginary modes at 5 of the 7 wavevectors that were calculated. The lowest calculated mode is 50i cm⁻¹ at X. It has 85% of its kinetic energy on Pt and 15% on Ge, and moves the atoms mostly perpendicular to c. Pt moves furthest. So the crystal, as calculated, would distort at 0 K, unless zero-point motion prevents it. Heat can make such a structure stable, which harmonic phonons can't show.", "The sums over the modes don't count as values, since they need every mode to be real. With every imaginary mode, which is 3.9% of all, taken as a real one of the same size, the sums over the zone give a mean frequency of 127 cm⁻¹, a zero-point energy of 23.7 meV per atom, and at 298 K an entropy of 42.4 and a heat capacity of 24.0 J/(K·mol of atoms). The lowest gap in the spectrum runs from 132 to 169 cm⁻¹."]}, "run_times": {"this_property": ["Our DFT code, r²SCAN single point (10 atoms, 512 k-points): 16 s on 4 vCPUs (AMD EPYC).", "Our DFT code, r²SCAN single point, 40 runs: from 28 s (10 atoms, 512 k-points) to 7.7 min (40 atoms, 128 k-points) on 16 vCPUs, summing to 80 min.", "phonopy, phonon spectrum and thermal properties from given force constants (10 atoms): 2 s on 4 vCPUs (AMD EPYC).", "phonopy, phonon density of states from given force constants (10 atoms): 2 s on 4 vCPUs (AMD EPYC).", "phonopy, phonon dispersion from given force constants (10 atoms): 2 s on 4 vCPUs (AMD EPYC).", "Together these used 21 vCPU-hours."]}}